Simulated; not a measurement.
{"formula": "Sr3Ga8", "space_group": "Immm", "property": "relaxed structure and formation energy", "method": {"name": "r²SCAN", "program": "dft", "known_error": "On alloys and other crystals with few anions or none in our tests, it missed measured formation enthalpies by 0.05 eV per atom and volumes by 1.5% on average. Its competing phases and elements may have used one too. Put on one zero, their energies agreed within 0.13 meV per atom in nine of ten, but about one magnetic run in fifty ended in another state."}, "notes": ["A learned potential took the relaxation's first steps, and DFT finished it. No distortion of lower symmetry was looked for, except any that an order of spins or orbitals brings, so the crystal may be unstable against one.", "The hull is built from a list of measured and predicted phases of these elements, in the same method. Most of those were relaxed by a learned potential and then loosely by DFT, which in a few left the potential's cell as it was.", "The states at the Fermi level are averaged over about 0.1 eV.", "A label such as Sr1 counts that element's sites, in the structure's order.", "The formation energy is relative to fcc Sr (ferromagnetic in r²SCAN, unlike the real metal; the moments lower that metal by about 8 meV per Sr atom) and α-Ga.", "Our list of phases has no other structure of this formula, so none was compared."], "structure": {"cell": {"a": 4.34, "b": 4.593, "c": 25.753}, "sites": [["Sr", "2a", 0, 0, 0], ["Sr", "4j", 0.5, 0, 0.1479], ["Ga", "4i", 0, 0, 0.2492], ["Ga", "4i", 0, 0, 0.4512], ["Ga", "4j", 0.5, 0, 0.3065], ["Ga", "4j", 0.5, 0, 0.4045]], "relaxed_in": "r²SCAN", "before_relaxation": {"source": "a calculated one, made by putting other elements into a structure from the Materials Project or the Crystallography Open Database and relaxing it with the learned potential PET-OMat", "space_group": "Immm", "cell": {"a": 4.389, "b": 4.647, "c": 26.01}, "sites": [["Sr", "2a", 0, 0, 0], ["Sr", "4j", 0.5, 0, 0.1485], ["Ga", "4i", 0, 0, 0.2492], ["Ga", "4i", 0, 0, 0.4513], ["Ga", "4j", 0.5, 0, 0.3063], ["Ga", "4j", 0.5, 0, 0.4044]]}}, "values": {"formation_energy_eV_per_atom": -0.543, "energy_above_hull_meV_per_atom": 3, "cohesive_energy_eV_per_atom": 3.1, "band_gap_eV": 0.0, "states_at_fermi_level_per_eV_per_atom": 0.3, "unenhanced_sommerfeld_coefficient_mJ_per_K2_per_mol_of_atoms": 0.71, "density_g_per_cm3": 5.31, "volume_Å3_per_atom": 23.33, "magnetic_order": "none", "dimensions_of_bonding": 3, "is_polar": false, "nearest_neighbours_Å": {"Ga–Ga": 2.48, "Sr–Ga": 3.36}, "neighbours": {"Sr1": "12 Ga (4 at 3.36 and 8 at 3.40 Å)", "Sr2": "14 Ga at 3.37 to 3.51 Å", "Ga1": "8 Ga (2 at 2.62, 2 at 2.71 and 4 at 3.16 Å) and 4 Sr (2 at 3.39 and 2 at 3.51 Å) [distorted cuboctahedron]", "Ga2": "3 Ga (2 at 2.48 and 1 at 2.51 Å) and 6 Sr (4 at 3.40 and 2 at 3.43 Å)", "Ga3": "5 Ga (1 at 2.52, 2 at 2.62 and 2 at 2.71 Å) and 4 Sr at 3.37 Å", "Ga4": "3 Ga (2 at 2.48 and 1 at 2.52 Å) and 6 Sr (2 at 3.36 and 4 at 3.44 Å)"}, "lowest_mixture_of_other_formulas": [{"formula": "SrGa2", "space_group": "P6/mmm", "share_of_atoms": 0.545, "formation_energy_eV_per_atom": -0.602, "structure_is_from": "the Materials Project"}, {"formula": "SrGa4", "space_group": "I4/mmm", "share_of_atoms": 0.455, "formation_energy_eV_per_atom": -0.479, "structure_is_from": "the Materials Project"}], "energy_above_that_mixture_meV_per_atom": 3}, "notes_on_the_results": {"notes": ["The relaxed crystal is itself among the listed phases, one built by analogy with a form of Eu₃Ga₈.", "No moments survive from a start with parallel spins."]}, "run_times": {"relaxation_and_ground_state": ["The learned potential PET-MAD, first guess at the structure, which DFT may not use (11 atoms): 14 s on 4 vCPUs (AMD EPYC).", "r²SCAN single point, 3 runs (11 atoms): from 13 s (128 k-points, light settings) to 25 s (128 k-points, spin-polarised, light settings) on 4 vCPUs (AMD EPYC), summing to 58 s.", "r²SCAN single point (11 atoms, 432 k-points): 9 s on 16 vCPUs (AMD EPYC).", "r²SCAN relaxation, 2 runs (11 atoms): 14 s (144 k-points, 6 steps) and 19 s (432 k-points, 5 steps) on 16 vCPUs (AMD EPYC).", "r²SCAN single point with band energies (11 atoms, 200 k-points, bands at 171 k-points): 27 s on 16 vCPUs (AMD EPYC).", "Together these used 23 vCPU-minutes."]}}